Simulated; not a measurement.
{"formula": "Zr2Pt2Ga", "space_group": "C2/c", "property": "orbital make-up of the electronic states", "method": {"name": "r²SCAN, with Löwdin's projections of the states", "program": "our DFT code", "known_error": "In our tests on 61 crystals, our DFT code and VASP agreed within 0.05 eV on a centre and 1 point on a share nine times in ten, but another choice of orbitals often changes a share by 10 to 60% of itself, and typically moves a centre by 0.1 eV, or by 0.3 for an early metal's d and 0.7 for a metal's p."}, "notes": ["Our DFT code projects the states on free atoms' orbitals, made orthogonal by Löwdin's method, and our own script averages over energy, so counts and shares are approximate.", "A shell's centre is the mean energy of the middle 80% of its filled states, over all its element's atoms, and its marks are the means around their 10% and 90% points. Its count includes its share of the bonds, so a formally empty shell has one too.", "Energies are from the Fermi level, and states are counted down to −12 eV, or −17 for Zr 4d, Ga 4s and Ga 4p. A shell may have gaps between its marks, so its centre is a mean and needn't be a level. Weight in a distant band can pull a mark far out, and the centre too.", "Densities of states are of both spins, and are converged to about 5%, except beside narrow peaks and in dips. Those at the Fermi level are averaged over about 0.1 eV, so beside a steep edge they take in its tail.", "The rest of the states lies in shells that aren't named, such as most elements' outer s, or in no orbital, as between the atoms. Most metals' empty p shells aren't projected on, so their neighbours' counts and shares take in part of that weight.", "These states are calculated without spin–orbit coupling, which would split Pt 5d."], "structure": {"cell": {"a": 9.385, "b": 5.665, "c": 7.104, "beta": 108.04}, "sites": [["Zr", "8f", 0.1609, 0.1182, 0.1503], ["Pt", "8f", 0.1228, 0.3783, 0.4793], ["Ga", "4e", 0, 0.7315, 0.25]], "relaxed_in": "r²SCAN", "starting_structure": "a calculated one from the Alexandria database"}, "values": {"filled_shells": {"Zr 4d": {"electrons_per_atom": 2.9, "centre_eV": -2.48, "lower_mark_eV": -5.7, "upper_mark_eV": -0.3}, "Pt 5d": {"electrons_per_atom": 8.9, "centre_eV": -4.06, "lower_mark_eV": -5.6, "upper_mark_eV": -2.3}, "Ga 4s": {"electrons_per_atom": 1.2, "centre_eV": -7.14, "lower_mark_eV": -9.0, "upper_mark_eV": -2.3}, "Ga 4p": {"electrons_per_atom": 2.6, "centre_eV": -3.13, "lower_mark_eV": -6.2, "upper_mark_eV": -0.5}}, "states_at_the_fermi_level_per_eV_per_atom": 0.85, "mean_states_per_eV_per_atom_in_ranges_from_the_fermi_level": {"−1.5 to 0 eV": 0.63, "−0.3 to 0 eV": 0.69, "0 to 0.3 eV": 0.66, "0 to 1.5 eV": 0.72}, "shares_at_the_fermi_level_percent": {"Zr 4d": 62, "Pt 5d": 15, "Ga 4p": 11, "Ga 4s": 1, "the rest": 11}, "states_at_the_fermi_level_per_eV_per_atom_of_its_element": {"Zr 4d": 1.32, "Pt 5d": 0.31, "Ga 4s": 0.036, "Ga 4p": 0.45}}, "ground_state": {"method": "r²SCAN", "program": "our DFT code", "energy_above_hull_meV_per_atom": 112, "magnetic_order": "none"}, "notes_on_the_results": {"notes": ["Within 1.5 eV of the Fermi level the density of states, per eV and atom and averaged over about 0.1 eV, is highest (0.92) at +1.25 eV. Within 1.5 eV of the Fermi level it is lowest (0.46) at −0.30 eV."]}, "run_times": {"this_property": ["Our DFT code, r²SCAN single point with density of states (10 atoms, 384 k-points, 1,960-point k-mesh for the density of states): 1.7 min on 16 vCPUs (Intel Xeon)."]}}